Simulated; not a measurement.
{"material": "amorphous Ta₈₅Al₁₅ oxide", "family": "amorphous high-κ oxides", "design": {"base": "Ta", "second": "Al", "second_percent": 15, "third": null, "third_percent": 0, "fourth": null, "fourth_percent": 0, "nitrogen": 0}, "nominal_atomic_percent": {"Al": 4.48, "O": 70.15, "Ta": 25.37}, "method": "One cell of this glass, which learned potentials quenched from the melt and DFT then relaxed. One cell's values scatter about the glass's. Springs kept the hot anions from pairing. So fast a quench leaves more disorder than a real glass has, and the composition may really crystallise or unmix. VASP then calculated the cells in r²SCAN+rVV10 at one k-point, without spin. A cell counts as relaxed if no force is over 0.15 eV/Å. A learned potential proposes how the ions follow a strain or a field, and directions in which it slides are pinned. That can leave one cell's modulus a fifth too high. The moduli are Voigt's averages, an upper bound. Neighbours are counted within 1.32 times the cation's usual distance to its three nearest anions, and their means are over the cations. The mean bond length averages each kind of bond's median. The formation energy is from the elements' crystals and molecules, whose runs had their own cutoff and k-meshes, with no correction. The electrons' responses are plain r²SCAN's. The spectrum is of independent electrons on a finer mesh, with the empty bands raised by HSE06's shift. Tauc's line is fitted where α is 30,000 to 200,000 per cm, and no gap is given where it ends well below the cells' lowest transitions. The index is at 633 nm, from ε∞ in a finite field, with that spectrum's dispersion.", "check_against_measurements": {"summary": "Against measurements on dense films and bulk glasses of oxides and oxynitrides, this method's mean error, and its root-mean-square error in a change, were: density 1% low and 5% (45 cases); Young's modulus 18% low and 21% (29 cases); index 1% high and 3% (34 cases); dielectric constant κ 3% low and 37% (76 cases); Tauc gap 13% low and 23% (31 cases, and 1 with no value). Over amorphous materials of all sorts, they were 1% high and 2% for 50 bond lengths, and 1% high and 13% for 53 coordination numbers. No formation energy or thermal conductivity was compared.", "properties": {"density": {"bar": "met", "least_change_taken_as_resolved": "12%"}, "Young's modulus": {"bar": "missed, with an error in a change of 21% (23% among films), against a bar of 11% and 64% for predicting no change", "least_change_taken_as_resolved": "26%"}, "refractive index": {"bar": "missed, with an error in a change of 4.1% among films, against a bar of 3.5% and 19% for predicting no change", "least_change_taken_as_resolved": "7%"}, "dielectric constant κ": {"bar": "missed, with an error in a change of 37% (45% among films), against a bar of 15% and 90% for predicting no change", "least_change_taken_as_resolved": "57%"}, "Tauc gap": {"bar": "missed, with an error in a change of 23%, against a bar of 9% and 39% for predicting no change", "least_change_taken_as_resolved": "26%"}, "mean bond length": {"bar": "missed, with an error in a change of 2.7% among films, against a bar of 2% and 22% for predicting no change", "least_change_taken_as_resolved": "4%"}, "mean coordination number": {"bar": "missed, with an error in a change of 13% (15% among films), against a bar of 10% and 69% for predicting no change", "least_change_taken_as_resolved": "17%"}}}, "atoms_in_the_cell": {"Al": 5, "O": 70, "Ta": 25}, "density_g_per_cm3": 6.9, "youngs_modulus_gpa": 85.449, "mean_coordination": 5.4, "mean_bond_length_angstrom": 1.936, "formation_energy_ev_per_atom": -3.031, "static_dielectric_constant": 14.377, "refractive_index": 2.015, "tauc_gap_ev": 4.77, "bulk_modulus_gpa": 67.906, "shear_modulus_gpa": 33.113, "electronic_dielectric_constant": 3.905, "hse06_gap_between_levels_at_gamma_ev": 4.909, "failures": [], "structure_from_the_learned_potential": {"cubic_cell_side_angstrom": 11.237, "positions_angstrom": {"Al": [[9.964, 0.016, 1.047], [6.779, 10.497, 1.318], [0.496, 2.094, 6.83], [1.574, 10.163, 2.341], [8.29, 4.394, 4.564]], "O": [[7.873, 9.362, 8.96], [1.097, 8.671, 1.535], [7.361, 2.506, 2.418], [7.884, 5.406, 8.436], [7.359, 5.054, 3.149], [2.501, 9.521, 6.905], [2.816, 3.78, 10.139], [5.77, 4.58, 0.007], [2.578, 7.04, 8.41], [1.004, 0.579, 6.112], [2.901, 0.544, 10.311], [9.129, 5.987, 4.69], [5.292, 4.877, 7.433], [7.646, 0.128, 4.485], [10.317, 8.474, 4.962], [4.596, 2.25, 8.127], [6.24, 1.374, 6.026], [9.723, 3.64, 9.528], [5.118, 1.24, 3.49], [0.307, 3.365, 3.185], [1.558, 2.11, 8.25], [0.766, 5.826, 2.763], [0.632, 6.786, 0.048], [7.577, 6.095, 0.596], [4.454, 9.708, 9.269], [3.204, 10.367, 1.745], [5.052, 3.654, 2.136], [9.822, 0.91, 10.755], [1.059, 3.41, 5.817], [3.907, 0.588, 5.654], [2.047, 9.072, 10.305], [10.057, 1.719, 1.934], [1.504, 10.011, 4.032], [9.119, 2.884, 4.345], [2.921, 4.404, 3.85], [4.748, 2.331, 10.673], [7.51, 4.019, 6.137], [5.952, 10.068, 6.513], [4.524, 8.602, 0.731], [0.597, 0.167, 1.567], [8.791, 7.577, 2.414], [7.769, 8.801, 4.589], [0.814, 6.183, 5.355], [6.683, 6.517, 5.478], [10.055, 0.012, 3.985], [2.991, 7.632, 2.898], [0.46, 2.882, 0.347], [10.026, 2.385, 7.162], [10.045, 9.489, 0.706], [4.748, 3.316, 5.096], [0.076, 7.835, 7.48], [5.973, 7.736, 8.138], [7.563, 2.483, 11.043], [4.17, 9.705, 4.41], [2.811, 2.852, 1.526], [2.301, 1.562, 3.477], [5.828, 7.441, 2.972], [8.29, 0.004, 1.742], [11.161, 9.492, 9.228], [9.656, 7.719, 10.192], [7.196, 8.997, 0.477], [6.495, 0.237, 9.055], [8.828, 7.5, 7.148], [5.957, 10.151, 2.842], [5.48, 11.119, 0.259], [3.157, 5.67, 0.895], [10.08, 5.108, 6.951], [9.035, 4.066, 1.063], [7.171, 2.848, 8.3], [9.48, 10.186, 6.929]], "Ta": [[8.45, 7.692, 0.574], [1.201, 4.562, 4.394], [6.351, 1.931, 9.749], [1.797, 6.769, 1.652], [0.996, 2.086, 2.039], [4.484, 8.785, 2.65], [5.751, 3.024, 6.632], [9.849, 2.734, 11.16], [4.007, 4.049, 0.425], [7.168, 4.186, 1.359], [2.372, 10.765, 5.481], [8.992, 3.817, 7.781], [6.602, 6.16, 7.351], [0.192, 8.595, 10.983], [9.21, 10.004, 5.064], [7.468, 7.116, 3.82], [9.518, 8.796, 8.324], [6.074, 9.672, 8.296], [10.409, 6.8, 5.998], [1.749, 8.545, 8.332], [8.616, 1.422, 3.302], [3.932, 2.696, 3.408], [5.584, 11.112, 4.769], [3.06, 2.132, 9.286], [3.89, 10.225, 11.074]]}}, "structure_relaxed_by_dft": {"cubic_cell_side_angstrom": 11.162, "positions_angstrom": {"Al": [[9.886, 0.011, 1.04], [6.708, 10.465, 1.3], [0.445, 2.049, 6.78], [1.546, 10.083, 2.341], [8.233, 4.378, 4.541]], "O": [[7.809, 9.271, 8.93], [1.051, 8.596, 1.552], [7.332, 2.515, 2.405], [7.83, 5.354, 8.429], [7.315, 5.034, 3.129], [2.535, 9.465, 6.858], [2.777, 3.824, 10.034], [5.765, 4.538, 11.078], [2.594, 6.988, 8.378], [0.965, 0.549, 6.057], [2.801, 0.557, 10.31], [9.082, 5.958, 4.651], [5.222, 4.832, 7.42], [7.622, 0.143, 4.462], [10.278, 8.41, 4.927], [4.525, 2.209, 8.08], [6.219, 1.35, 6.003], [9.705, 3.624, 9.447], [5.147, 1.256, 3.443], [0.321, 3.298, 3.173], [1.489, 2.077, 8.205], [0.687, 5.76, 2.768], [0.653, 6.725, 0.028], [7.499, 6.082, 0.617], [4.366, 9.671, 9.173], [3.173, 10.294, 1.746], [5.054, 3.672, 2.084], [9.768, 0.872, 10.655], [1.039, 3.361, 5.785], [3.894, 0.616, 5.616], [2.061, 9.024, 10.283], [10.002, 1.728, 1.894], [1.449, 9.895, 4.019], [9.08, 2.882, 4.352], [2.921, 4.387, 3.827], [4.665, 2.31, 10.616], [7.436, 4.03, 6.116], [5.931, 9.951, 6.443], [4.481, 8.539, 0.709], [0.583, 0.141, 1.531], [8.759, 7.544, 2.394], [7.725, 8.774, 4.546], [0.871, 6.156, 5.355], [6.63, 6.499, 5.446], [10.022, 0.015, 3.898], [2.946, 7.568, 2.928], [0.504, 2.835, 0.299], [9.899, 2.305, 7.099], [9.937, 9.405, 0.715], [4.752, 3.305, 5.042], [0.09, 7.781, 7.453], [5.896, 7.649, 8.128], [7.537, 2.435, 10.977], [4.105, 9.67, 4.376], [2.817, 2.855, 1.513], [2.345, 1.489, 3.42], [5.786, 7.383, 2.936], [8.218, 0.033, 1.727], [11.131, 9.447, 9.172], [9.609, 7.667, 10.112], [7.122, 8.97, 0.465], [6.457, 0.213, 8.946], [8.768, 7.437, 7.114], [5.909, 10.08, 2.822], [5.44, 11.098, 0.217], [3.153, 5.668, 0.911], [10.016, 5.043, 6.886], [9.002, 4.068, 1.031], [7.1, 2.813, 8.272], [9.43, 10.147, 6.892]], "Ta": [[8.391, 7.678, 0.561], [1.199, 4.531, 4.379], [6.279, 1.874, 9.719], [1.758, 6.706, 1.68], [1.014, 2.056, 2.004], [4.44, 8.712, 2.629], [5.691, 2.998, 6.617], [9.799, 2.701, 11.074], [3.993, 4.062, 0.38], [7.13, 4.18, 1.326], [2.368, 10.691, 5.419], [8.91, 3.768, 7.734], [6.554, 6.098, 7.316], [0.188, 8.529, 10.917], [9.182, 9.95, 5.018], [7.432, 7.072, 3.795], [9.466, 8.757, 8.267], [6.017, 9.578, 8.235], [10.364, 6.744, 5.973], [1.779, 8.502, 8.291], [8.583, 1.431, 3.288], [3.941, 2.688, 3.353], [5.56, 11.042, 4.745], [2.982, 2.134, 9.249], [3.82, 10.166, 10.99]]}}, "run_times": ["melt and quench on the learned potential PET-MAD-S 1.6 (with VASP's single points, to correct its pressure), 6 runs (100 to 101 atoms): 7,404 to 11,068 s each on 4 vCPUs (AMD EPYC).", "r²SCAN+rVV10 relaxation in VASP, 6 runs (100 to 101 atoms): 428 to 1,124 s each on 16 vCPUs (AMD EPYC, Intel Xeon).", "r²SCAN response to a field in VASP, 4 runs (100 to 101 atoms): 1,530 to 2,588 s each on 16 vCPUs (AMD EPYC).", "r²SCAN+rVV10 force constants in VASP, 4 runs (100 to 101 atoms): 504 to 894 s each on 16 vCPUs (AMD EPYC).", "r²SCAN+rVV10 elastic constants in VASP, 6 runs (100 to 101 atoms): 626 to 2,433 s each on 16 vCPUs (AMD EPYC, Intel Xeon).", "HSE06 levels in VASP, 4 runs (100 to 101 atoms): 233 to 467 s each on 16 vCPUs (AMD EPYC).", "r²SCAN optical spectrum in VASP, 4 runs (100 to 101 atoms): 417 to 936 s each on 16 vCPUs (AMD EPYC)."]}